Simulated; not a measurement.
{"formula": "Y4AsS3", "space_group": "Pm-3m", "property": "optical response and colour of a metal", "method": {"name": "r²SCAN", "program": "dft", "known_error": "In our tests on 21 metals, its reflectance near 633 nm missed the measured one by 4 percentage points in the median, but by 19 to 28 in copper, TiN and AuAl₂, and in an earlier test by 38 in VN."}, "notes": ["The spectrum is that of independent particles, without local fields or spin–orbit coupling. The free electrons' damping isn't calculated, but taken as 0.1 eV. The transitions between bands are smeared by 0.1 eV, and their lifetimes, which would smooth peaks and dips, are left out.", "A reflectance is a flat surface's at normal incidence, and the colour is that of its mirror reflection in daylight. They and ε are means over polarisations. The film is free-standing and has that mean ε, and the sunlight is AM1.5G. The sphere is far smaller than the wavelength, and a value for a range is a mean over photon energy. The dip is the lowest clear local minimum from 390 to 750 nm, and its place is only rough.", "The lowest plasmon is taken as the first energy at which ε₁ rises through zero with an ε₂ under 2, or under 5 if that zero is sharp. The strongest peak of energy loss can lie far higher."], "structure": {"cell": {"a": 5.607}, "sites": [["Y", "1a", 0, 0, 0], ["Y", "3c", 0, 0.5, 0.5], ["As", "1b", 0.5, 0.5, 0.5], ["S", "3d", 0.5, 0, 0]], "relaxed_in": "r²SCAN", "starting_structure": "a calculated one from the Alexandria database"}, "values": {"unscreened_plasma_energy_of_free_electrons_eV": 5.58, "lowest_plasmon_eV": 2.29, "interband_onset_eV": null, "width_of_clear_window_above_plasmon_eV": 0.0, "reflectance_percent": {"450 nm": 11, "550 nm": 23, "633 nm": 70, "650 nm": 73}, "permittivity_at_633_nm": {"ε1": -3.3, "ε2": 1.5}, "dip_in_reflectance": {"wavelength_nm": 480, "reflectance_percent": 9}, "interband_ε2": {"0.5 eV": 25, "0.75 eV": 4.6, "1 eV": 2.3, "1.25 eV": 1.5, "1.5 eV": 1.2, "2 eV": 1.0, "3 eV": 2.3, "5 eV": 4.9}, "plasmonic_quality_−ε1/ε2_at_633_nm": 2.2, "colour_CIELAB": {"L*": 64, "a*": 37, "b*": 42, "C*": 56}, "sunlight_absorbed_by_an_opaque_piece_percent": 35, "daylight_through_a_10_nm_film_percent": 84, "absorption_of_a_small_sphere_in_water_um2_per_um3": {"400 to 700 nm": 40, "700 to 1350 nm": 7.8}, "mean_interband_ε2_from_800_to_2500_nm": 4.3}, "ground_state": {"method": "r²SCAN", "program": "dft", "energy_above_hull_meV_per_atom": 0, "magnetic_order": "none"}, "notes_on_the_results": {"notes": ["With the transitions between bands, the lowest plasmon lies at 2.29 eV, where the mean ε₁ rises through zero and ε₂, with the free electrons' part, is 1.5.", "Up to 8 eV, the mean ε₂ of the transitions between bands has a local peak of 8.3 at 6.6 eV. It is already over 1 at 0.3 eV, the lowest energy that is looked at, so no onset is given. It is over 1 at the plasmon, so no clear window, in which it would stay under 1, opens there.", "Between 0.5 and 5 eV, a small sphere of it in water absorbs with its most prominent peak at 1.95 eV, where its cross-section for each volume is 138 μm² per μm³ and ε is −3.4 + 1.5i. The sphere's plasmon needs ε₁ near −3.5 and a small ε₂."]}, "run_times": {"this_property": ["r²SCAN single point with independent-particle optics (8 atoms, 500 k-points, 112 bands, k·p interpolation between the k-points): 65 s on 4 vCPUs (Intel Xeon)."]}}